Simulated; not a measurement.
{"formula": "Ba2Mg5Ga3", "space_group": "Ibam", "property": "plasma frequency and Fermi velocity", "method": {"name": "r²SCAN", "program": "The DFT code and BoltzTraP2 26.3.1", "known_error": "In our tests on 28 metals, its plasma frequencies missed the measured ones by 13% in the median and were mostly too high, most of all in the magnets Fe and FeSn, at 1.7 and 2.6 times the measured."}, "notes": ["BoltzTraP2 interpolated the bands from 4017 irreducible k-points. The sums over the Fermi surface are at 300 K, without spin–orbit coupling. The plasma frequency is Drude's, unscreened. All electrons are taken to have one mean free path λ, which isn't calculated. Correlations that make electrons heavier are left out."], "structure": {"cell": {"a": 11.689, "b": 13.757, "c": 6.811}, "sites": [["Ba", "8j", 0.2409, 0.3771, 0], ["Mg", "4a", 0, 0, 0.25], ["Mg", "8g", 0, 0.2309, 0.25], ["Mg", "8j", 0.1256, 0.6146, 0], ["Ga", "4b", 0.5, 0, 0.25], ["Ga", "8j", 0.137, 0.1231, 0]], "relaxed_in": "r²SCAN", "starting_structure": "a calculated one from the Alexandria database"}, "values": {"plasma_frequency_eV": 2.51, "rms_fermi_velocity_1e5_m_per_s": 3.16, "resistivity_times_mean_free_path_1e-16_ohm_m2": 27.6, "lowest_plasma_frequency_eV": 2.06, "highest_plasma_frequency_eV": 2.76, "resistivity_times_mean_free_path_along_best_axis_1e-16_ohm_m2": 23.9, "resistivity_times_mean_free_path_along_worst_axis_1e-16_ohm_m2": 39.9}, "ground_state": {"method": "r²SCAN", "program": "dft", "energy_above_hull_meV_per_atom": 55, "magnetic_order": "none"}, "notes_on_the_results": {"notes": ["The plasma frequency is 2.76 eV along c, 2.64 along a and 2.06 along b, with a root mean square of 2.51. On their own k-mesh, these sums have 0.66 states per eV and atom at the Fermi level.", "The resistivity times λ is 23.9 × 10⁻¹⁶ Ω m² along a, 24.0 along c and 39.9 along b, with a harmonic mean of 27.6."]}, "run_times": {"this_property": ["r²SCAN single point with band energies, 13 runs (20 atoms, 96 k-points): from 18 s (bands at 31 k-points) to 4.5 min (bands at 1,408 k-points) on 16 vCPUs (Intel Xeon), summing to 24 min.", "BoltzTraP2, band interpolation and Boltzmann transport, 5 runs (20 atoms, 10 bands): from 2 s (31 irreducible k-points) to 12 s (1,408 irreducible k-points) on 4 vCPUs (Intel Xeon), summing to 26 s.", "BoltzTraP2, band interpolation and Boltzmann transport (20 atoms, 10 bands, 4,017 irreducible k-points): 47 s on 32 vCPUs (AMD EPYC).", "Together these used 6.9 vCPU-hours."]}}